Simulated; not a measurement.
{"formula": "RbLiUBr6", "space_group": "P-31c", "property": "band gap", "method": {"name": "HSE06, without phonons or spin–orbit coupling", "program": "dft", "known_error": "We have no test on such magnets, and in our tests on four magnetic dioxides of actinides HSE06 missed the measured gap by 0.3 eV on average."}, "notes": ["The least direct gap is taken within one spin.", "HSE06's band edges were sought on its k-mesh, at points where the ground state's bands lie at or near their edges, and where its own levels pointed to a narrower gap. So a place that symmetry doesn't fix is usually taken from those bands, and is only rough.", "Spin–orbit coupling, which is left out, splits a partly filled f shell, and may change this gap markedly.", "Coordinates of k are in the reciprocal axes of the conventional cell.", "The remaining notes are on the crystal's structure and ground state.", "The ground state's moments on uranium are the spins alone, without the orbital moments that spin–orbit coupling brings. The real moments on uranium, and their order, may be quite different, or they may vanish.", "r²SCAN+U can choose the wrong magnetic order, or give one to a crystal that really has none."], "caution": "Some of these results are doubtful; see the notes after them.", "values": {"band_gap_eV": 3.14, "gap_type": "indirect, but nearly direct", "valence_top_at": "near k = (0.67, −0.33, 0.22)", "conduction_bottom_at": "M", "least_direct_gap_eV": 3.15, "least_direct_gap_at": "near k = (0.67, −0.33, 0.22)", "band_gap_with_spin_orbit_eV": null, "sizes_of_the_largest_moments_within_atomic_spheres_μB": {"U": 1.94}}, "structure": {"cell": {"a": 7.144, "c": 15.426}, "sites": [["Rb", "2b", 0, 0, 0], ["Li", "2c", "1/3", "2/3", 0.25], ["U", "2d", "2/3", "1/3", 0.25], ["Br", "12i", -0.0017, 0.3658, 0.6453]], "relaxed_in": "r²SCAN+U (U = 1 eV on uranium)", "starting_structure": "a calculated one from the Alexandria database"}, "ground_state": {"method": "r²SCAN+U", "program": "dft", "energy_above_hull_meV_per_atom": 16, "band_gap_eV": 1.79, "band_gap_with_spin_orbit_eV": 1.43, "magnetic_order": "ferromagnetic", "kind_of_order_is_decided_in_this_method": false}, "notes_on_the_results": {"notes": ["Both edges belong to the majority spin.", "HSE06's state is the lower of two that were found with the d or f orbitals filled differently, by 87 meV per atom.", "HSE06 with spin–orbit coupling isn't set up here for magnets. The change that the coupling makes in r²SCAN+U would leave a gap of 2.78 eV, but what it does to this partly filled shell there needn't hold in HSE06.", "The remaining notes are on the crystal's structure and ground state.", "The magnetic order is undecided, since the lowest states are too close to rank with confidence. The spins lie 7.1 Å or more apart and hardly couple, so they would be paramagnetic at all but the lowest temperatures."]}, "run_times": {"this_property": ["HSE06 single point with band energies (18 atoms, 12 k-points, bands at 4 k-points, spin-polarised): 7.2 min on 16 vCPUs (Intel Xeon).", "HSE06 single point with band energies (18 atoms, 12 k-points, bands at 4 k-points, spin-polarised): 5.4 min on 32 vCPUs (Intel Xeon).", "PBEsol+U single point, 2 runs (18 atoms, 4 k-points, spin-polarised): 16 to 19 s each on 4 vCPUs (Intel Xeon).", "PBEsol+U search for the lowest filling of the orbitals (18 atoms, 4 k-points, spin-polarised, light settings): 47 s on 4 vCPUs (Intel Xeon).", "Together these used 4.9 vCPU-hours."]}}